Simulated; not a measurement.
{"formula": "Ba3Ti3O6(BO3)2", "space_group": "P-62m", "property": "Pockels effect", "method": {"name": "r²SCAN perturbation theory for χ⁽²⁾, the Raman tensors, the Born charges and the vibrations at Γ, in a clamped cell at 0 K and at low optical frequency", "program": "The DFT code, with our own scripts for combining those by Veithen, Gonze and Ghosez's formula", "known_error": "In our tests of χ⁽²⁾, from which the electrons' part follows, on 17 crystals with gaps over 1.5 eV in r²SCAN, a main entry was typically 15% from the one measured with infrared light and at worst 3 times it, in NaNO₂, and small entries were far rougher."}, "notes": ["The electrons' response keeps r²SCAN's own gap, which is about 2.6 eV on its k-mesh, though a mesh can miss the band edges. The electrons' part of r doesn't rest on the vibrations, and is given for its own best directions.", "The remaining notes are on the crystal's structure and ground state.", "The gap in r²SCAN is typically 20 to 30% too narrow, by our tests."], "values": {"largest_r_pm_per_V": null, "largest_n3r_pm_per_V": null, "largest_n3r_over_the_permittivity_along_the_field_pm_per_V": null, "largest_electrons_part_pm_per_V": 0.45, "refractive_indices_for_light_polarised": {"across c": 2.082, "along c": 2.259}}, "structure": {"cell": {"a": 8.8, "c": 3.814}, "sites": [["Ba", "3f", 0.4041, 0, 0], ["Ti", "3g", 0.7657, 0, 0.5], ["B", "2d", "1/3", "2/3", 0.5], ["O", "3f", 0.7363, 0, 0], ["O", "3g", 0.1855, 0, 0.5], ["O", "6k", 0.1858, 0.6813, 0.5]], "relaxed_in": "r²SCAN", "starting_structure": "a measured one from the Crystallography Open Database"}, "ground_state": {"method": "r²SCAN", "program": "dft", "energy_above_hull_meV_per_atom": 14, "magnetic_order": "none"}, "notes_on_the_results": {"notes": ["No r is given. A vibration at Γ is imaginary, at 157i cm⁻¹, so in r²SCAN the crystal would distort, unless zero-point motion or heat holds it. The ions' response is given only at a minimum. That vibration's kinetic energy is 62% Ti and 35% O. Moving the atoms along the vibration at 157i cm⁻¹ would lower the space group to P31m."]}, "run_times": {"this_property": ["r²SCAN DFPT Raman tensors and χ⁽²⁾ with their ground state (20 atoms, 54 k-points, further k-points of its own for the field's response): 90 s on 16 vCPUs (AMD EPYC).", "r²SCAN DFPT Γ-point phonons, permittivity and Born charges with their ground state (20 atoms, 63 k-points, further k-points of its own for the field's response): 2.0 min on 4 vCPUs (AMD EPYC 9R45).", "Together these used 32 vCPU-minutes."]}}